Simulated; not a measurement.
{"material": "amorphous Si₂₅Sb₇Te₆₈", "family": "selector and phase-change alloys", "design": {"base": "Te", "second": "Sb", "second_percent": 7, "third": "Si", "third_percent": 25, "fourth": null, "fourth_percent": 0}, "nominal_atomic_percent": {"Sb": 7.0, "Si": 25.0, "Te": 68.0}, "method": "One cell of this glass, which learned potentials quenched from the melt and DFT then relaxed. One cell's values scatter about the glass's. The melts were cooled under a load, which was chosen to bring six trial glasses near their measured densities. So fast a quench leaves more disorder than a real glass has, and the composition may really crystallise or unmix. VASP then calculated the cells in r²SCAN+rVV10 at one k-point, without spin. A cell counts as relaxed if no force is over 0.15 eV/Å. A learned potential proposes how the ions follow a strain or a field, and directions in which it slides are pinned. That can leave one cell's modulus a fifth too high. The moduli are Voigt's averages, an upper bound. Neighbours are counted within 0.4 Å of the sum of their covalent radii but not across four-membered rings, and their means are over the atoms. The mean bond length averages each kind of bond's median. The formation energy is from the elements' crystals and molecules, whose runs had their own cutoff and k-meshes, with no correction. The electrons' responses are plain r²SCAN's. The spectrum is of independent electrons on a finer mesh, with the empty bands raised by HSE06's shift. Tauc's line is fitted where α is 100,000 to 400,000 per cm. The index is at 1550 nm, from that spectrum alone. The index leaves out the defects' absorption, below the Tauc gap or under 0.25 eV in r²SCAN. A nearly gapless cell's index can be a fifth from the others'.", "check_against_measurements": {"summary": "Against measurements on chalcogenide films and glasses, this method's mean error, and its root-mean-square error in a change, were: density 3% low and 4% (32 cases, and 1 with no value); Young's modulus 14% low and 20% (32 cases); index 7% high and 11% (18 cases); dielectric constant κ 4% high and 24% (8 cases, and 2 with no value); Tauc gap 22% low and 29% (27 cases). Over amorphous materials of all sorts, they were 1% high and 2% for 50 bond lengths, and 1% high and 13% for 53 coordination numbers. Between like materials the Tauc gap did no better than predicting no change. There were too few cases to judge dielectric constant κ. No formation energy or thermal conductivity was compared.", "properties": {"density": {"bar": "met", "least_change_taken_as_resolved": "10%"}, "Young's modulus": {"bar": "missed, with an error in a change of 20%, against a bar of 13% and 44% for predicting no change", "least_change_taken_as_resolved": "22%"}, "refractive index": {"bar": "missed, with an error in a change of 11%, against a bar of 3.5% and 22% for predicting no change", "least_change_taken_as_resolved": "13%"}, "mean bond length": {"bar": "missed, with an error in a change of 2.7% among films, against a bar of 2% and 22% for predicting no change", "least_change_taken_as_resolved": "4%"}, "mean coordination number": {"bar": "missed, with an error in a change of 13% (15% among films), against a bar of 10% and 69% for predicting no change", "least_change_taken_as_resolved": "17%"}}, "failed": {"Tauc gap, between like materials": "an error in a change of 29%, against a bar of 9% and 24% for predicting no change"}}, "atoms_in_the_cell": {"Sb": 6, "Si": 25, "Te": 67}, "density_g_per_cm3": 4.722, "youngs_modulus_gpa": 16.313, "mean_coordination": 2.673, "mean_bond_length_angstrom": 2.611, "formation_energy_ev_per_atom": 0.028, "static_dielectric_constant": 15.388, "refractive_index": 3.335, "tauc_gap_ev": 0.992, "bulk_modulus_gpa": 12.655, "shear_modulus_gpa": 6.347, "electronic_dielectric_constant": 9.948, "hse06_gap_between_levels_at_gamma_ev": 0.784, "failures": [], "structure_from_the_learned_potential": {"cubic_cell_side_angstrom": 15.051, "positions_angstrom": {"Sb": [[14.03, 4.319, 10.569], [9.783, 12.992, 14.033], [1.759, 1.413, 4.704], [0.229, 10.277, 4.506], [5.19, 7.572, 8.116], [3.746, 8.06, 14.588]], "Si": [[5.392, 11.275, 7.784], [9.332, 1.674, 4.186], [3.273, 14.018, 7.101], [1.058, 7.448, 1.886], [9.527, 6.719, 6.015], [14.951, 10.61, 14.837], [8.481, 6.943, 2.217], [14.728, 6.965, 0.053], [4.105, 2.26, 12.432], [12.038, 7.676, 8.736], [7.469, 9.951, 14.999], [8.785, 6.69, 13.545], [10.87, 2.725, 2.734], [13.444, 12.436, 12.186], [5.665, 1.052, 4.787], [5.951, 11.549, 14.265], [6.292, 5.175, 11.603], [2.55, 5.452, 12.16], [3.909, 14.491, 14.661], [8.474, 2.956, 6.032], [12.675, 14.626, 3.638], [14.312, 12.744, 0.671], [3.266, 10.44, 7.087], [9.891, 5.825, 11.686], [11.177, 5.059, 6.205]], "Te": [[13.652, 9.616, 8.824], [9.545, 3.29, 0.677], [9.23, 11.25, 1.15], [13.68, 14.318, 13.871], [13.862, 13.163, 9.881], [9.847, 11.721, 9.797], [5.687, 1.098, 14.017], [2.521, 8.492, 8.441], [4.971, 13.523, 8.875], [1.917, 9.821, 1.227], [4.297, 13.966, 4.751], [14.604, 7.597, 3.892], [7.992, 8.94, 12.741], [11.332, 11.061, 12.639], [4.27, 3.14, 4.199], [8.81, 1.823, 12.38], [6.297, 9.774, 9.547], [1.862, 5.82, 5.641], [11.77, 4.85, 3.756], [10.252, 7.107, 0.472], [9.777, 8.417, 7.858], [12.683, 1.346, 7.128], [3.164, 6.228, 1.974], [5.051, 12.88, 1.163], [11.871, 7.35, 11.272], [7.35, 12.765, 12.565], [9.628, 8.278, 4.042], [6.734, 1.426, 7.029], [7.375, 5.352, 5.898], [1.769, 4.581, 9.946], [5.712, 8.252, 5.442], [0.206, 3.781, 4.655], [8.043, 5.984, 9.976], [6.363, 8.378, 1.594], [7.305, 0.831, 2.877], [2.153, 0.972, 11.53], [13.76, 1.629, 9.71], [8.44, 0.616, 9.971], [8.732, 13.056, 7.57], [1.133, 7.409, 12.992], [2.877, 13.453, 12.605], [3.938, 4.345, 6.714], [0.263, 10.758, 12.355], [1.497, 12.217, 7.203], [2.192, 1.177, 7.498], [13.129, 8.917, 0.161], [13.243, 5.893, 7.371], [13.054, 10.455, 6.252], [10.253, 3.273, 7.797], [3.348, 4.025, 14.057], [13.245, 4.943, 14.776], [7.81, 4.493, 2.531], [5.365, 3.152, 10.45], [7.266, 11.297, 6.059], [2.171, 0.781, 0.889], [10.935, 3.566, 12.027], [3.229, 9.726, 4.69], [11.01, 14.198, 10.088], [14.426, 14.665, 5.51], [10.521, 14.615, 4.954], [14.756, 3.265, 13.122], [4.507, 7.004, 11.57], [12.521, 12.36, 2.449], [6.943, 5.027, 14.032], [4.092, 10.586, 12.925], [1.107, 13.64, 2.176], [12.955, 1.466, 2.002]]}}, "structure_relaxed_by_dft": {"cubic_cell_side_angstrom": 15.198, "positions_angstrom": {"Sb": [[14.298, 4.368, 10.67], [9.938, 13.108, 14.04], [1.753, 1.505, 4.725], [0.278, 10.271, 4.531], [5.18, 7.621, 8.396], [3.732, 8.248, 14.757]], "Si": [[5.407, 11.268, 7.789], [9.382, 1.601, 4.377], [3.283, 14.097, 7.059], [1.027, 7.538, 1.806], [9.593, 6.707, 6.113], [15.039, 10.754, 14.989], [8.567, 7.039, 2.238], [14.889, 7.106, 15.129], [4.157, 2.315, 12.567], [12.102, 7.745, 8.81], [7.567, 10.061, 15.083], [8.926, 6.734, 13.704], [10.89, 2.705, 2.922], [13.57, 12.59, 12.245], [5.7, 1.087, 4.942], [6.039, 11.669, 14.339], [6.418, 5.228, 11.782], [2.663, 5.572, 12.285], [3.944, 14.608, 14.719], [8.529, 2.92, 6.196], [12.738, 14.785, 3.702], [14.391, 12.888, 0.693], [3.259, 10.421, 7.118], [10.074, 5.84, 11.868], [11.246, 5.053, 6.344]], "Te": [[13.69, 9.721, 8.914], [9.63, 3.334, 0.837], [9.377, 11.365, 1.018], [13.74, 14.428, 14.007], [14.033, 13.358, 9.959], [9.901, 11.986, 9.681], [5.713, 1.124, 14.16], [2.55, 8.669, 8.762], [4.861, 13.499, 8.904], [1.865, 9.957, 1.234], [4.367, 14.13, 4.756], [14.717, 7.559, 3.815], [8.101, 8.967, 12.854], [11.46, 11.201, 12.564], [4.338, 3.197, 4.34], [8.971, 1.857, 12.543], [6.321, 9.891, 9.674], [1.871, 5.959, 5.494], [11.893, 4.79, 3.913], [10.369, 7.13, 0.523], [9.852, 8.484, 7.901], [12.852, 1.416, 7.18], [3.141, 6.296, 1.869], [5.106, 13.005, 1.088], [11.972, 7.44, 11.346], [7.484, 12.851, 12.637], [9.695, 8.28, 4.134], [6.739, 1.447, 7.216], [7.454, 5.306, 6.031], [1.89, 4.745, 10.06], [5.841, 8.314, 5.756], [0.144, 3.79, 4.872], [8.204, 5.995, 10.17], [6.501, 8.522, 1.592], [7.354, 0.84, 3.048], [2.187, 1.039, 11.675], [14.032, 1.691, 9.713], [8.564, 0.71, 10.108], [8.517, 13.366, 7.63], [1.263, 7.582, 13.092], [3.038, 13.613, 12.582], [3.879, 4.491, 6.784], [0.287, 10.96, 12.525], [1.514, 12.268, 6.99], [2.321, 1.153, 7.513], [13.231, 9.024, 0.08], [13.315, 5.994, 7.422], [13.283, 10.494, 6.308], [10.337, 3.244, 7.944], [3.415, 4.093, 14.184], [13.487, 5.039, 14.832], [7.844, 4.584, 2.557], [5.47, 3.226, 10.609], [7.323, 11.363, 6.127], [2.176, 0.726, 0.79], [11.121, 3.57, 12.208], [3.053, 9.264, 4.887], [11.146, 14.423, 10.042], [14.562, 14.897, 5.505], [10.631, 14.719, 5.154], [14.999, 3.279, 13.212], [4.661, 7.117, 11.798], [12.639, 12.523, 2.512], [7.073, 5.08, 14.211], [4.125, 10.766, 13.005], [1.092, 13.789, 2.14], [12.86, 1.42, 1.987]]}}, "run_times": ["melt and quench on a learned NEP in LAMMPS, and an anneal on PET-MAD-S 1.6, 6 runs (98 to 102 atoms): 596 to 817 s each on 4 vCPUs (AMD EPYC, Intel Xeon).", "r²SCAN+rVV10 relaxation in VASP, 6 runs (98 to 102 atoms): 779 to 1,560 s each on 16 vCPUs (AMD EPYC, Intel Xeon).", "r²SCAN response to a field in VASP, 4 runs (98 to 102 atoms): 1,437 to 4,308 s each on 16 vCPUs (AMD EPYC, Intel Xeon).", "r²SCAN+rVV10 force constants in VASP, 4 runs (98 to 102 atoms): 568 to 947 s each on 16 vCPUs (AMD EPYC, Intel Xeon).", "r²SCAN+rVV10 elastic constants in VASP, 6 runs (98 to 102 atoms): 904 to 3,047 s each on 16 vCPUs (AMD EPYC, Intel Xeon).", "HSE06 levels in VASP, 4 runs (98 to 102 atoms): 179 to 633 s each on 16 vCPUs (AMD EPYC, Intel Xeon).", "r²SCAN optical spectrum in VASP, 4 runs (98 to 102 atoms): 420 to 823 s each on 16 vCPUs (AMD EPYC, Intel Xeon)."]}